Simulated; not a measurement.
{"formula": "P2Se7", "space_group": "P-1", "property": "spin–orbit splittings at the band edges", "method": {"name": "r²SCAN with spin–orbit coupling", "program": "dft", "known_error": "In our tests on 11 semiconductors with no atom heavier than tellurium, r²SCAN's split-off energies were typically 5% under the measured ones (in Carrier and Wei, arXiv:cond-mat/0403409), while its gaps are usually too narrow, and its spin splittings have had only one test against measurement (Sakano et al., arXiv:1205.3005)."}, "notes": ["The bands, and so the gap, were made self-consistent with spin–orbit coupling, with no atom moved.", "The crystal has an inversion, which with time reversal keeps every level twofold, so no band's spins are split.", "Coordinates of k are in the reciprocal axes of the conventional cell.", "The remaining notes are on the crystal's structure and ground state.", "The gap in r²SCAN+rVV10 is typically 20 to 30% too narrow, by our tests."], "values": {"r²SCAN_gap_without_the_coupling_eV": 1.23, "r²SCAN_gap_with_the_coupling_eV": 1.2, "valence_top_at": "near k = (0.04, −0.02, 0.29)", "conduction_bottom_at": "near k = (−0.42, 0.02, 0.08)", "valence_spin_splitting_meV": 0, "valence_spin_splitting_coefficient_α_eV_Å": 0, "conduction_spin_splitting_meV": 0, "conduction_spin_splitting_coefficient_α_eV_Å": 0}, "structure": {"cell": {"a": 6.372, "b": 6.687, "c": 11.609, "alpha": 83.8, "beta": 92.15, "gamma": 85.25}, "sites": [["P", "2i", 0.0542, 0.177, 0.0683], ["P", "2i", 0.3693, 0.2041, 0.5078], ["Se", "2i", 0.1386, 0.7534, 0.7796], ["Se", "2i", 0.1605, 0.8369, 0.0933], ["Se", "2i", 0.2439, 0.2694, 0.6802], ["Se", "2i", 0.2646, 0.4512, 0.386], ["Se", "2i", 0.2746, 0.8939, 0.4672], ["Se", "2i", 0.2934, 0.3773, 0.0524], ["Se", "2i", 0.3942, 0.9811, 0.7973]], "relaxed_in": "r²SCAN+rVV10", "starting_structure": "a guess, made by putting other elements into another crystal's structure, and relaxing or resizing it with learned potentials"}, "ground_state": {"method": "r²SCAN+rVV10", "program": "dft", "energy_above_hull_meV_per_atom": 0, "magnetic_order": "none"}, "notes_on_the_results": {"notes": ["Without the coupling, neither edge is a threefold level that lies clear of the other bands, so no split-off energy is given."]}, "run_times": {"this_property": ["r²SCAN single point (18 atoms, 24 k-points): 17 s on 4 vCPUs (AMD EPYC).", "r²SCAN single point (18 atoms, 90 k-points): 16 s on 16 vCPUs (AMD EPYC).", "r²SCAN single point with band energies, 4 runs (18 atoms, 24 k-points): from 12 s (bands at 30 k-points) to 29 s (bands at 105 k-points) on 16 vCPUs (AMD EPYC), summing to 67 s.", "r²SCAN+SOC single point with band energies (18 atoms, 24 k-points, with a search for the band edges over many further k-points): 27 s on 16 vCPUs (AMD EPYC).", "Together these used 30 vCPU-minutes."]}}